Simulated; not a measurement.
{"material": "amorphous SiO₂/largely crystalline HfO₂ with an oxide layer of 75% Be and 25% Sc", "family": "dipole layers between amorphous silica and largely crystalline hafnia", "design": {"dopant": "Sc", "codopant": "Be", "share": 75}, "added_cations_1e14_per_cm2": {"Be": 5.44, "Sc": 1.81}, "method": "Learned potentials made this structure. NEP89 quenched the two films, and PET-MAD relaxed them, and then, with every mass set to 25 u, melted the middle of the stack at 5000 K, held it at 3200 K for 4.5 ps, cooled it to 1400 K in 9 ps and then to 100 K, and relaxed it. r²SCAN at 500 eV (PAW, Γ point, dipole correction) then relaxed it for up to 12 steps, towards 0.12 eV/Å. Atoms tagged 0 stayed where the potentials put them, and those tagged 2 moved as one body. The undoped stacks' and crystalline oxides' values were calculated beforehand in the DFT code, with the same PAW files. A threshold shift is the vacuum step of a blank, which is the same stack with a layer of HfO₂, less this stack's.", "check_against_measurements": "This method missed its check: for six elements, differences between mean shifts were 0.32 V off, where 0.25 was allowed and predicting no change gives 0.44. That supports a large change's direction, and not its size. The other quantities are unchecked. No measured shift was compared for Be. Measured with Sc alone, in other stacks: −0.05 V for a whole film of its oxide, with fixed charge taken out (Adachi et al., ECS Transactions 11(4), 157, 2007).", "limits": "There is no silicon channel, gate metal or fixed charge, and the layer was put at the interface by hand. The potentials have no explicit long-range electrostatics. PET-MAD's energies favour large dipoles more than r²SCAN's do, so it probably exaggerates differences between layers. The slab's free faces can set its gap. The melt's height is fixed by an assumed volume for each oxide, which the added thickness mostly repeats.", "note": "This is one small glass. Its step scatters from glass to glass by 0.6 to 1.2 V, depending on the layer, so only the mean of many is a prediction. A state's shares are as the DFT code divides it among the atoms, and another division would give other shares.", "zero_of_the_shifts": "The blank only adds HfO₂ to HfO₂, which should shift nothing, yet its vacuum step lies 0.26 ± 0.05 V from that of the stack with no layer, for an unknown cause. So the zero of these shifts is unsure by about that much, and those from the blank were mostly more negative than the measured ones.", "threshold_shift_of_all_cells_V": {"mean": 0.051, "standard_error": 0.065, "cells": 128, "mean_from_the_stack_with_no_layer": 0.316}, "r2SCAN": {"vacuum_step_hafnia_less_silica_eV": -0.21, "slab_gap_eV": 4.411, "highest_filled_state_shares": {"Si": 0.0, "O": 0.95, "Hf": 0.05, "Be": 0.0, "Sc": 0.0}, "lowest_empty_state_shares": {"Si": 0.0, "O": 0.43, "Hf": 0.56, "Be": 0.0, "Sc": 0.0}, "threshold_shift_V": -1.298, "largest_force_left_eV_per_angstrom": 0.061, "dopants": {"Be": {"effective_coordination_number": 3.34, "oxygen_bond_angstrom": 1.595, "share_of_its_oxygens_on_Si": 0.35, "share_of_its_oxygens_on_Hf": 0.65}, "Sc": {"effective_coordination_number": 4.71, "oxygen_bond_angstrom": 2.048, "share_of_its_oxygens_on_Si": 0.36, "share_of_its_oxygens_on_Hf": 0.82}}, "Si_O_Si_bridges": 43, "oxygens_on_one_Si": 10, "O_O_bonds": 0}, "structure_from_the_learned_potentials": {"cell_angstrom": [10.5, 10.5, 28.0], "elements": "Si O O O O O O Si O Si O O Si O Si Si O O O O O O O Si O Si Si Si O Si O O Si O Si O O O Si Si O O O O O O Si Si O O O O O O Si Si O O O O O Si Si O O O O Si O Si O Si O Hf Hf O Hf Hf Hf O O Hf Hf O O Hf Hf O Hf O O O O O O O Hf O Hf Hf O O O Hf O O O O O O Hf O O Hf O O O Hf O O O Hf O O O Hf O Hf O O O O O O O Hf Hf O Hf Hf O O O O Be O Sc O O O O Be Be Be Be Sc O O O Be O", "tags": "00010101010100010110011010101001110000010110100111100011001011001011111012222121222122121121212221111221221122111111122222211221112121211221211111111111111111111", "positions_angstrom": [[4.192, 7.309, 6.436], [10.113, 2.678, 7.112], [5.676, 0.878, 5.314], [3.864, 4.693, 12.492], [7.445, 2.252, 6.819], [3.853, 7.664, 12.721], [2.158, 2.069, 6.59], [3.929, 8.908, 11.606], [2.629, 6.923, 6.208], [1.22, 1.968, 12.711], [1.363, 6.406, 8.536], [2.238, 5.671, 10.916], [7.486, 5.762, 8.77], [6.693, 7.176, 8.657], [5.198, 10.013, 6.133], [8.967, 0.215, 9.795], [8.448, 8.192, 6.569], [7.657, 5.276, 10.276], [0.555, 7.785, 10.446], [10.499, 6.681, 6.168], [5.989, 3.708, 5.446], [3.763, 3.494, 10.147], [2.478, 9.447, 11.044], [3.377, 1.341, 7.386], [10.432, 9.428, 12.164], [1.363, 6.176, 6.908], [9.381, 0.23, 12.544], [5.959, 2.256, 6.196], [4.65, 9.865, 12.734], [1.162, 3.162, 7.272], [6.44, 9.789, 7.154], [8.442, 4.499, 12.592], [0.936, 6.248, 10.076], [0.114, 10.383, 9.831], [8.837, 1.728, 7.416], [5.156, 6.067, 6.076], [8.263, 9.516, 8.972], [6.666, 4.734, 7.816], [5.213, 7.354, 9.274], [7.517, 4.302, 13.916], [4.788, 8.552, 5.529], [6.115, 3.642, 13.441], [4.75, 5.96, 10.076], [4.737, 2.256, 7.296], [8.346, 0.192, 11.29], [1.644, 3.34, 8.827], [6.424, 5.077, 6.222], [4.72, 8.603, 13.839], [1.265, 8.679, 15.264], [1.976, 2.011, 11.26], [2.067, 6.105, 14.99], [8.926, 6.031, 8.086], [8.643, 1.626, 9.024], [3.774, 10.405, 6.802], [4.577, 3.94, 13.825], [8.748, 5.603, 11.444], [4.245, 7.67, 8.033], [7.83, 5.786, 5.721], [4.91, 8.535, 10.358], [1.404, 4.589, 6.585], [0.578, 7.142, 13.116], [0.888, 9.328, 10.804], [8.938, 6.659, 6.576], [8.978, 0.225, 6.804], [10.182, 1.614, 12.305], [2.813, 1.052, 8.883], [10.238, 5.352, 10.717], [2.555, 2.42, 9.824], [8.231, 3.303, 15.028], [3.753, 4.952, 10.868], [8.686, 7.109, 11.984], [8.029, 9.513, 7.362], [6.53, 9.283, 16.946], [9.692, 1.672, 22.26], [4.444, 9.505, 21.159], [0.945, 8.066, 22.683], [6.193, 1.67, 22.26], [2.615, 3.639, 18.284], [9.692, 6.921, 22.259], [6.154, 1.677, 17.096], [2.694, 8.388, 20.866], [7.942, 9.508, 21.162], [2.693, 6.918, 22.256], [7.776, 4.359, 18.995], [0.94, 5.625, 22.625], [0.943, 4.254, 21.157], [0.212, 7.041, 15.328], [7.938, 5.628, 22.632], [2.624, 0.154, 18.372], [0.397, 1.732, 15.779], [7.944, 2.82, 22.686], [6.196, 8.161, 14.301], [6.193, 3.14, 20.87], [2.957, 5.581, 17.445], [7.944, 8.069, 22.686], [4.442, 8.066, 22.685], [7.942, 4.258, 21.16], [5.696, 6.863, 16.656], [8.345, 8.423, 17.288], [7.531, 3.083, 17.216], [8.233, 1.658, 18.506], [2.693, 3.138, 20.865], [4.441, 2.817, 22.684], [6.374, 0.26, 18.409], [7.938, 0.379, 22.634], [9.681, 0.419, 20.675], [4.505, 10.148, 18.981], [8.058, 9.616, 19.024], [0.945, 2.816, 22.684], [2.688, 0.414, 20.674], [2.855, 7.008, 18.777], [9.677, 9.963, 16.968], [3.399, 1.981, 17.464], [2.543, 1.89, 15.53], [3.855, 2.576, 14.204], [4.41, 4.268, 19.083], [10.197, 5.283, 14.48], [0.944, 9.504, 21.158], [9.692, 8.393, 20.871], [6.188, 0.418, 20.674], [0.94, 0.376, 22.627], [4.443, 4.256, 21.157], [2.69, 5.664, 20.673], [10.309, 6.902, 17.352], [1.137, 1.757, 18.6], [6.193, 6.918, 22.259], [6.187, 5.667, 20.673], [6.034, 5.805, 18.495], [1.936, 3.763, 16.21], [0.918, 9.7, 19.117], [4.443, 0.375, 22.63], [4.402, 4.983, 15.071], [6.194, 8.391, 20.871], [6.224, 4.524, 16.898], [9.681, 5.668, 20.674], [9.571, 5.458, 18.549], [10.32, 3.576, 15.389], [9.693, 3.142, 20.871], [2.693, 1.669, 22.257], [9.966, 0.649, 18.624], [4.443, 5.624, 22.629], [8.686, 7.725, 15.336], [9.521, 4.002, 17.149], [7.901, 6.807, 18.422], [7.414, 7.244, 14.551], [2.723, 8.557, 17.619], [0.189, 10.35, 15.216], [4.675, 7.156, 19.142], [0.919, 4.592, 19.068], [7.052, 5.706, 14.605], [9.038, 10.45, 14.045], [2.633, 9.002, 16.053], [2.926, 5.212, 15.894], [5.513, 8.309, 16.143], [9.998, 7.803, 12.337], [1.563, 5.482, 13.224], [1.174, 3.398, 13.489], [1.73, 0.85, 13.757], [2.339, 0.063, 16.328], [5.781, 5.57, 15.768], [4.098, 8.775, 15.331]]}, "structure_after_r2SCAN": {"cell_angstrom": [10.5, 10.5, 28.0], "elements": "Si O O O O O O Si O Si O O Si O Si Si O O O O O O O Si O Si Si Si O Si O O Si O Si O O O Si Si O O O O O O Si Si O O O O O O Si Si O O O O O Si Si O O O O Si O Si O Si O Hf Hf O Hf Hf Hf O O Hf Hf O O Hf Hf O Hf O O O O O O O Hf O Hf Hf O O O Hf O O O O O O Hf O O Hf O O O Hf O O O Hf O O O Hf O Hf O O O O O O O Hf Hf O Hf Hf O O O O Be O Sc O O O O Be Be Be Be Sc O O O Be O", "tags": "00010101010100010110011010101001110000010110100111100011001011001011111012222121222122121121212221111221221122111111122222211221112121211221211111111111111111111", "positions_angstrom": [[4.192, 7.309, 6.436], [10.113, 2.678, 7.112], [5.676, 0.878, 5.314], [4.022, 4.732, 12.421], [7.445, 2.252, 6.819], [4.005, 7.754, 12.702], [2.158, 2.069, 6.59], [4.003, 8.986, 11.585], [2.629, 6.923, 6.208], [1.332, 2.022, 12.668], [1.363, 6.406, 8.536], [2.321, 5.689, 10.886], [7.486, 5.762, 8.77], [6.693, 7.176, 8.657], [5.198, 10.013, 6.133], [8.986, 0.218, 9.798], [8.448, 8.192, 6.569], [7.703, 5.311, 10.283], [0.66, 7.848, 10.398], [10.499, 6.681, 6.168], [5.989, 3.708, 5.446], [3.816, 3.517, 10.061], [2.54, 9.52, 11.051], [3.377, 1.341, 7.386], [10.494, 9.48, 12.143], [1.363, 6.176, 6.908], [9.472, 0.306, 12.538], [5.959, 2.256, 6.196], [4.794, 9.964, 12.638], [1.162, 3.162, 7.272], [6.44, 9.789, 7.154], [8.655, 4.519, 12.541], [1.011, 6.302, 10.083], [0.136, 10.403, 9.805], [8.837, 1.728, 7.416], [5.156, 6.067, 6.076], [8.263, 9.516, 8.972], [6.666, 4.734, 7.816], [5.213, 7.354, 9.274], [7.72, 4.373, 13.856], [4.788, 8.552, 5.529], [6.324, 3.716, 13.36], [4.809, 5.956, 10.037], [4.737, 2.256, 7.296], [8.407, 0.234, 11.308], [1.644, 3.34, 8.827], [6.424, 5.077, 6.222], [4.952, 8.709, 13.747], [1.553, 8.783, 15.146], [2.09, 2.032, 11.234], [2.312, 6.22, 14.875], [8.926, 6.031, 8.086], [8.643, 1.626, 9.024], [3.774, 10.405, 6.802], [4.786, 4.005, 13.74], [8.847, 5.647, 11.404], [4.245, 7.67, 8.033], [7.83, 5.786, 5.721], [4.928, 8.567, 10.31], [1.404, 4.589, 6.585], [0.761, 7.234, 13.011], [0.953, 9.383, 10.79], [8.938, 6.659, 6.576], [8.978, 0.225, 6.804], [10.299, 1.667, 12.241], [2.813, 1.052, 8.883], [10.306, 5.4, 10.654], [2.6, 2.44, 9.792], [8.459, 3.404, 14.969], [3.823, 4.951, 10.82], [8.791, 7.148, 11.965], [8.029, 9.513, 7.362], [6.816, 9.437, 16.82], [10.024, 1.873, 22.131], [4.776, 9.706, 21.03], [1.278, 8.267, 22.554], [6.525, 1.871, 22.132], [2.928, 3.788, 18.169], [10.024, 7.122, 22.13], [6.435, 1.843, 17.012], [3.026, 8.59, 20.738], [8.274, 9.709, 21.033], [3.026, 7.119, 22.127], [8.083, 4.525, 18.878], [1.272, 5.826, 22.497], [1.275, 4.456, 21.028], [0.469, 7.166, 15.241], [8.27, 5.829, 22.503], [2.952, 0.303, 18.261], [0.627, 1.849, 15.726], [8.276, 3.021, 22.557], [6.448, 8.266, 14.11], [6.526, 3.342, 20.742], [3.27, 5.724, 17.307], [8.276, 8.27, 22.558], [4.774, 8.267, 22.556], [8.274, 4.459, 21.031], [5.992, 7.008, 16.516], [8.625, 8.578, 17.172], [7.813, 3.239, 17.136], [8.552, 1.801, 18.377], [3.025, 3.339, 20.736], [4.773, 3.018, 22.556], [6.692, 0.416, 18.293], [8.27, 0.58, 22.506], [10.013, 0.62, 20.546], [4.829, 10.311, 18.858], [8.372, 9.77, 18.894], [1.278, 3.018, 22.555], [3.021, 0.615, 20.545], [3.171, 7.137, 18.66], [9.99, 10.072, 16.875], [3.699, 2.126, 17.331], [2.772, 2.017, 15.455], [4.061, 2.636, 14.083], [4.729, 4.441, 18.955], [10.448, 5.394, 14.412], [1.276, 9.706, 21.029], [10.024, 8.594, 20.742], [6.52, 0.619, 20.546], [1.272, 0.577, 22.498], [4.775, 4.457, 21.029], [3.022, 5.865, 20.544], [10.608, 7.068, 17.252], [1.465, 1.95, 18.484], [6.525, 7.119, 22.13], [6.519, 5.868, 20.544], [6.344, 5.966, 18.37], [2.191, 3.898, 16.096], [1.235, 9.887, 18.99], [4.776, 0.576, 22.501], [4.646, 5.064, 14.972], [6.526, 8.592, 20.742], [6.505, 4.665, 16.784], [10.013, 5.869, 20.545], [9.879, 5.623, 18.436], [10.552, 3.681, 15.307], [10.025, 3.343, 20.742], [3.025, 1.87, 22.129], [10.302, 0.824, 18.49], [4.775, 5.825, 22.5], [8.937, 7.836, 15.21], [9.809, 4.163, 17.056], [8.208, 6.962, 18.299], [7.651, 7.348, 14.435], [3.025, 8.709, 17.528], [0.462, 10.455, 15.136], [4.988, 7.316, 19.002], [1.254, 4.795, 18.937], [7.284, 5.804, 14.493], [9.212, 10.58, 14.059], [2.898, 9.132, 15.968], [3.179, 5.334, 15.777], [5.779, 8.466, 16.066], [10.092, 7.852, 12.334], [1.733, 5.559, 13.159], [1.336, 3.466, 13.408], [1.884, 0.921, 13.695], [2.568, 0.188, 16.224], [6.027, 5.69, 15.662], [4.382, 8.917, 15.255]]}, "run_times": ["melt and quench of 2 cells with the learned potential PET-MAD, 64 runs (161 atoms): 1,920 to 4,810 s each on 4 vCPUs (AMD EPYC, Intel Xeon).", "r²SCAN relaxation, 128 runs (161 atoms): 111 to 1,269 s each on 16 vCPUs (AMD EPYC, Intel Xeon).", "HSE06 single point, 4 runs (161 atoms): 605 to 812 s each on 16 vCPUs (AMD EPYC, Intel Xeon)."]}